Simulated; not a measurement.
{"series": "The ions of Y(NH2)₃₋ₙ(OEt)ₙ, in the gas", "what_changes": "the number of NH2 ligands that OEt replaces, n", "about": "These values are gathered from the members' own records, and the series may have further members that aren't given here. A pair of members is compared in the methods that have both. The methods disagree on it if two put it in opposite orders, each by more than any stated margin, and it's otherwise too close to tell if one is within that margin. Signs are counted likewise. A percentage is null where the mean size is within the margin. Agreement between methods doesn't show that they're right.", "quantities": [{"quantity": "the vertical ionisation energy, in eV", "methods_and_checks": ["Single points in PySCF, in a triple-zeta basis with diffuse functions (quadruple zeta for CCSD(T)), on ωB97X-D3(BJ) structures, with a shared spin–orbit shift and, unless the value is vertical, zero-point energy. A member may never have been made. The check that follows covers only the members that are marked as within it. On 24 measured vertical ionisation energies of transition metals' compounds (d⁰ and d¹⁰ halides and oxides, metallocenes and two carbonyls), ωB97M-V is off by a mean of 0.22 eV (2.3%), which passes the limit of 5% that was set beforehand, as do its trends."], "members": [{"member": "Y(NH2)3", "ωB97M-V": 8.73, "PBE0-D3(BJ)": 8.08, "r²SCAN-D4": 7.74, "B2GP-PLYP-D3(BJ)": 8.48, "CCSD(T)": 8.75}, {"member": "Y(NH2)(OEt)2", "ωB97M-V": 8.73, "PBE0-D3(BJ)": 8.38, "r²SCAN-D4": 8.02, "B2GP-PLYP-D3(BJ)": 8.65, "CCSD(T)": 8.73}, {"member": "Y(OEt)3", "ωB97M-V": 9.27, "PBE0-D3(BJ)": 8.57, "r²SCAN-D4": 8.1, "B2GP-PLYP-D3(BJ)": 9.39}], "agreement": {"margin": 0.05, "all methods": {"on_each_member's_sign": {"agree": 3, "disagree": 0}, "on_each_pair's_order": {"agree": 2, "disagree": 0, "too_close_to_tell": 1}}, "PBE0-D3(BJ) against ωB97M-V": {"on_each_member's_sign": {"agree": 3, "disagree": 0}, "on_each_pair's_order": {"agree": 2, "disagree": 0, "too_close_to_tell": 1}, "mean_difference": -0.567, "mean_absolute_difference_as_percent_of_the_mean_size": 6.4, "mean_absolute_difference_in_changes_between_members_as_percent_of_their_mean_size": 64.8}, "r²SCAN-D4 against ωB97M-V": {"on_each_member's_sign": {"agree": 3, "disagree": 0}, "on_each_pair's_order": {"agree": 2, "disagree": 0, "too_close_to_tell": 1}, "mean_difference": -0.957, "mean_absolute_difference_as_percent_of_the_mean_size": 10.7, "mean_absolute_difference_in_changes_between_members_as_percent_of_their_mean_size": 85.2}, "B2GP-PLYP-D3(BJ) against ωB97M-V": {"on_each_member's_sign": {"agree": 3, "disagree": 0}, "on_each_pair's_order": {"agree": 2, "disagree": 0, "too_close_to_tell": 1}, "mean_difference": -0.07, "mean_absolute_difference_as_percent_of_the_mean_size": 1.7, "mean_absolute_difference_in_changes_between_members_as_percent_of_their_mean_size": 68.5}, "CCSD(T) against ωB97M-V": {"on_each_member's_sign": {"agree": 2, "disagree": 0}, "on_each_pair's_order": {"agree": 0, "disagree": 0, "too_close_to_tell": 1}, "mean_difference": 0.01, "mean_absolute_difference_as_percent_of_the_mean_size": 0.1, "mean_absolute_difference_in_changes_between_members_as_percent_of_their_mean_size": null}}}, {"quantity": "the adiabatic ionisation energy, in eV", "methods_and_checks": ["Single points in PySCF, in a triple-zeta basis with diffuse functions (quadruple zeta for CCSD(T)), on ωB97X-D3(BJ) structures, with a shared spin–orbit shift and, unless the value is vertical, zero-point energy. A member may never have been made. Each ion has the lowest form that any start reached. Other isomers weren't searched for, and may lie lower. The check that follows covers only the members that are marked as within it. On 23 measured adiabatic ionisation energies of transition metals' compounds (small oxides, carbonyls, Cp compounds and three monofluorides), ωB97M-V is off by a mean of 0.22 eV (2.9%), which passes the limit of 5% that was set beforehand, as do its trends."], "members": [{"member": "Y(NH2)3", "ωB97M-V": 8.08, "PBE0-D3(BJ)": 7.8, "r²SCAN-D4": 7.63, "B2GP-PLYP-D3(BJ)": 8.05, "CCSD(T)": 8.16}, {"member": "Y(NH2)(OEt)2", "ωB97M-V": 7.98, "PBE0-D3(BJ)": 7.82, "r²SCAN-D4": 7.7, "B2GP-PLYP-D3(BJ)": 7.9, "CCSD(T)": 7.98}, {"member": "Y(OEt)3", "ωB97M-V": 8.5, "PBE0-D3(BJ)": 8.29, "r²SCAN-D4": 8.1, "B2GP-PLYP-D3(BJ)": 8.59}], "agreement": {"margin": 0.05, "all methods": {"on_each_member's_sign": {"agree": 3, "disagree": 0}, "on_each_pair's_order": {"agree": 2, "disagree": 1}}, "PBE0-D3(BJ) against ωB97M-V": {"on_each_member's_sign": {"agree": 3, "disagree": 0}, "on_each_pair's_order": {"agree": 2, "disagree": 0, "too_close_to_tell": 1}, "mean_difference": -0.217, "mean_absolute_difference_as_percent_of_the_mean_size": 2.6, "mean_absolute_difference_in_changes_between_members_as_percent_of_their_mean_size": 23.1}, "r²SCAN-D4 against ωB97M-V": {"on_each_member's_sign": {"agree": 3, "disagree": 0}, "on_each_pair's_order": {"agree": 2, "disagree": 1}, "mean_difference": -0.377, "mean_absolute_difference_as_percent_of_the_mean_size": 4.6, "mean_absolute_difference_in_changes_between_members_as_percent_of_their_mean_size": 32.7}, "B2GP-PLYP-D3(BJ) against ωB97M-V": {"on_each_member's_sign": {"agree": 3, "disagree": 0}, "on_each_pair's_order": {"agree": 3, "disagree": 0}, "mean_difference": -0.00667, "mean_absolute_difference_as_percent_of_the_mean_size": 0.8, "mean_absolute_difference_in_changes_between_members_as_percent_of_their_mean_size": 32.7}, "CCSD(T) against ωB97M-V": {"on_each_member's_sign": {"agree": 2, "disagree": 0}, "on_each_pair's_order": {"agree": 1, "disagree": 0}, "mean_difference": 0.04, "mean_absolute_difference_as_percent_of_the_mean_size": 0.5, "mean_absolute_difference_in_changes_between_members_as_percent_of_their_mean_size": 80.0}}}, {"quantity": "the adiabatic electron affinity, in eV", "methods_and_checks": ["Single points in PySCF, in a triple-zeta basis with diffuse functions (quadruple zeta for CCSD(T)), on ωB97X-D3(BJ) structures, with a shared spin–orbit shift and, unless the value is vertical, zero-point energy. A member may never have been made. Each ion has the lowest form that any start reached. Other isomers weren't searched for, and may lie lower. The check that follows covers only the members that are marked as within it. On 36 measured adiabatic electron affinities of transition metals' compounds (mostly oxides and carbonyls, with only two halides), ωB97M-V is off by a mean of 0.20 eV (9.8%), which passes the limit of 12% that was set beforehand, as do its trends."], "members": [{"member": "Y(NH2)3", "ωB97M-V": 0.12, "PBE0-D3(BJ)": 0.27, "r²SCAN-D4": 0.3, "B2GP-PLYP-D3(BJ)": 0.24, "CCSD(T)": 0.32}, {"member": "Y(NH2)(OEt)2", "ωB97M-V": 0.28, "PBE0-D3(BJ)": 0.46, "r²SCAN-D4": 0.5, "B2GP-PLYP-D3(BJ)": 0.38, "CCSD(T)": 0.45}, {"member": "Y(OEt)3", "ωB97M-V": 0.36, "PBE0-D3(BJ)": 0.55, "r²SCAN-D4": 0.59, "B2GP-PLYP-D3(BJ)": 0.46}], "agreement": {"margin": 0.05, "all methods": {"on_each_member's_sign": {"agree": 3, "disagree": 0}, "on_each_pair's_order": {"agree": 3, "disagree": 0}}, "PBE0-D3(BJ) against ωB97M-V": {"on_each_member's_sign": {"agree": 3, "disagree": 0}, "on_each_pair's_order": {"agree": 3, "disagree": 0}, "mean_difference": 0.173, "mean_absolute_difference_as_percent_of_the_mean_size": 68.4, "mean_absolute_difference_in_changes_between_members_as_percent_of_their_mean_size": 16.7}, "r²SCAN-D4 against ωB97M-V": {"on_each_member's_sign": {"agree": 3, "disagree": 0}, "on_each_pair's_order": {"agree": 3, "disagree": 0}, "mean_difference": 0.21, "mean_absolute_difference_as_percent_of_the_mean_size": 82.9, "mean_absolute_difference_in_changes_between_members_as_percent_of_their_mean_size": 20.8}, "B2GP-PLYP-D3(BJ) against ωB97M-V": {"on_each_member's_sign": {"agree": 3, "disagree": 0}, "on_each_pair's_order": {"agree": 3, "disagree": 0}, "mean_difference": 0.107, "mean_absolute_difference_as_percent_of_the_mean_size": 42.1, "mean_absolute_difference_in_changes_between_members_as_percent_of_their_mean_size": 8.3}, "CCSD(T) against ωB97M-V": {"on_each_member's_sign": {"agree": 2, "disagree": 0}, "on_each_pair's_order": {"agree": 1, "disagree": 0}, "mean_difference": 0.185, "mean_absolute_difference_as_percent_of_the_mean_size": 92.5, "mean_absolute_difference_in_changes_between_members_as_percent_of_their_mean_size": 18.8}}}, {"quantity": "the peak of the total cross section for ionisation by electrons, in Å²", "methods_and_checks": ["The binary-encounter-Bethe (BEB) model, on PySCF's Hartree–Fock orbitals with its threshold moved to DFT's ionisation energy, or on G₀W₀'s levels from ωB97X-D3(BJ). Both have core potentials beyond Ne. On 1 measured peak cross section of a transition metal's compound, BEB on Hartree–Fock's levels is off by 0.30 Å² (2.0%), but that is too few to judge."], "members": [{"member": "Y(NH2)3", "BEB on Hartree–Fock's levels": 12.6, "BEB on G₀W₀'s levels": 14.2}, {"member": "Y(NH2)(OEt)2", "BEB on Hartree–Fock's levels": 20.7, "BEB on G₀W₀'s levels": 23.7}, {"member": "Y(OEt)3", "BEB on Hartree–Fock's levels": 25.2, "BEB on G₀W₀'s levels": 28.5}], "agreement": {"BEB on G₀W₀'s levels against BEB on Hartree–Fock's levels": {"on_each_member's_sign": {"agree": 3, "disagree": 0}, "on_each_pair's_order": {"agree": 3, "disagree": 0}, "mean_difference": 2.63, "mean_absolute_difference_as_percent_of_the_mean_size": 13.5, "mean_absolute_difference_in_changes_between_members_as_percent_of_their_mean_size": 13.5}}}, {"quantity": "the mean static electronic polarisability, in Å³", "methods_and_checks": ["ωB97M-V without its VV10 term, in PySCF, with all electrons in x2c-TZVPPall and diffuse functions. The polarisability is the electronic part alone, from the dipole in small static fields. The check that follows covers only the members that are marked as within it. On 16 measured polarisabilities (of hydrides, halides, three metallocenes and OsO4), ωB97M-V is off by a mean of 0.31 Å³ (3.6%), which passes the limit of 6% that was set beforehand, as do its trends."], "members": [{"member": "Y(NH2)3", "ωB97M-V": 10.6}, {"member": "Y(NH2)(OEt)2", "ωB97M-V": 16.4}, {"member": "Y(OEt)3", "ωB97M-V": 19.3}]}]}